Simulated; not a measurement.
{"formula": "BaAu2SiSe4", "space_group": "I222", "property": "surface energy and band edges", "of": {"face": "(0 3 1)", "terminations": ["Se, with Ba at 0.46 Å, Se at 0.81 Å and Au at 1.27 Å beneath it as cut", "Se, with Se at 0.81 Å and Au at 1.27 Å beneath it as cut"]}, "method": {"name": "r²SCAN+rVV10 on a slab", "program": "dft"}, "notes": ["The cut isn't flat, but goes round some atoms.", "The slab's two sides differ, so its energy and stress are their means, and any pair of numbers is in the order of the terminations.", "The slab is bare and stoichiometric. A learned potential (PET-OMat) chose its cut.", "The values leave out spin–orbit coupling."], "caution": "Some of these results are doubtful; see the notes after them.", "values": {"mean_surface_energy_J_per_m2": null, "ionisation_energy_eV": null, "electron_affinity_eV": null}, "structure": {"cell": {"a": 6.599, "b": 7.921, "c": 8.252}, "sites": [["Ba", "2a", 0, 0, 0], ["Au", "4j", 0, 0.5, 0.1762], ["Si", "2c", 0, 0, 0.5], ["Se", "8k", 0.1929, 0.1739, 0.6605]], "relaxed_in": "r²SCAN+rVV10", "starting_structure": "a calculated one, made by putting other elements into a structure from the Materials Project or the Crystallography Open Database and relaxing it with the learned potential PET-OMat", "slab": {"atoms": 56, "thickness_A": 17.6, "surface_cell": {"a": 6.6, "b": 13.41, "gamma": 75.8}}}, "ground_state": {"method": "r²SCAN+rVV10", "program": "dft", "energy_above_hull_meV_per_atom": 26, "magnetic_order": "none"}, "notes_on_the_results": {"notes": ["As cut, the slab seems to have an electric field inside, from a polar cut or from charge that passes between its sides, and it wasn't relaxed. Another termination of this face needn't have one. Such a field tilts a slab's levels, and makes its energy depend on its thickness. So its figures are unreliable, and none is given as a value.", "The cut breaks 9.3 Ba–Se (3.37 to 3.54 Å) bonds per nm², besides 7.0 Au–Se (3.18 Å) contacts, for the two new faces together.", "The remaining notes are on the crystal's structure and ground state.", "At its size, the gap in r²SCAN+rVV10 is typically 20 to 40% too narrow, by our tests, and can be under half the real one."], "on_the_method": {"known_error": "None applies, since it gives no value."}}, "run_times": {"this_property": ["The learned potential PET-OMat, first guess at the structure, which DFT may not use (8 atoms): 9 s on 4 vCPUs (AMD EPYC).", "The learned potential PET-OMat, screening and relaxations of candidate slabs, 3 runs (at most 128 atoms): from 40 s (1 face) to 4.1 min (12 faces) on 16 vCPUs (AMD EPYC), summing to 6.9 min.", "r²SCAN+rVV10 relaxation in a fixed cell (24 atoms, 12 k-points, cell with vacuum, 4 steps): 47 s on 16 vCPUs (Intel Xeon).", "r²SCAN+rVV10 single point (24 atoms, 20 k-points, cell with vacuum): 26 s on 16 vCPUs (AMD EPYC).", "r²SCAN+rVV10 single point (8 atoms, 180 k-points): 32 s on 4 vCPUs (Intel Xeon 6975P-C).", "r²SCAN+rVV10 relaxation in a fixed cell, 3 runs (12 k-points, cell with vacuum): from 25 s (24 atoms, 4 steps) to 42 s (40 atoms, 5 steps) on 16 vCPUs (AMD EPYC), summing to 1.7 min.", "r²SCAN+rVV10 single point, 6 runs: from 36 s (8 atoms, 1,170 k-points) to 3.4 min (56 atoms, 45 k-points, cell with vacuum) on 16 vCPUs, summing to 7.8 min.", "r²SCAN+rVV10 single point, 4 runs: from 19 s (24 atoms, 6 k-points, cell with vacuum) to 61 s (24 atoms, 9 k-points, cell with vacuum) on 4 vCPUs, summing to 2.6 min.", "r²SCAN+rVV10 single point with band energies, 2 runs (40 atoms, 20 k-points, bands at 16 k-points, cell with vacuum): 59 to 70 s each on 16 vCPUs (AMD EPYC).", "r²SCAN+rVV10 single point with band energies, 2 runs (8 atoms, bands at 1 k-point): 7 s (4×4×4 k-mesh) and 11 s (5×5×5 k-mesh) on 4 vCPUs (AMD EPYC).", "HSE06 single point (8 atoms, 4×4×4 k-mesh): 13 s on 16 vCPUs (AMD EPYC).", "HSE06 single point, 2 runs (24 atoms, cell with vacuum): 85 s (9 k-points) and 99 s (6 k-points) on 16 vCPUs.", "Together these used 6.4 vCPU-hours.", "These runs were for 3 cuts of its faces together."]}}